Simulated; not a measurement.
{"formula": "Ba2Ti6O11N2", "space_group": "Cm", "property": "relaxed structure and formation energy", "method": {"name": "r²SCAN", "program": "dft", "known_error": "On oxides and halides in our tests, it missed measured formation enthalpies by 0.07 eV per atom and volumes by 1% on average. Its competing phases and elements may have used one too. Put on one zero, their energies agreed within 0.13 meV per atom in nine of ten, but about one magnetic run in fifty ended in another state."}, "notes": ["A learned potential took the relaxation's first steps, and DFT finished it. No distortion of lower symmetry was looked for, except any that an order of spins or orbitals brings, so the crystal may be unstable against one.", "The hull is built from a list of measured and predicted phases of these elements, in the same method. Most of those were relaxed by a learned potential and then loosely by DFT, which in a few left the potential's cell as it was.", "In our tests the cohesive energies of 22 transition metals missed by 0.4 eV per atom on average, and a compound carries its elements' errors in proportion.", "A label such as Ba1 counts that element's sites, in the structure's order.", "The formation energy is relative to bcc Ba, ω-Ti (lower in r²SCAN than its usual form), O₂ molecules and N₂ molecules.", "The relaxed crystal is itself among the listed phases, one from the Materials Project.", "The gap in r²SCAN is typically 20 to 30% too narrow, by our tests."], "structure": {"cell": {"a": 15.214, "b": 3.919, "c": 9.119, "beta": 98.45}, "sites": [["Ba", "2a", 0, 0, 0], ["Ba", "2a", 0.0974, 0, 0.5403], ["Ti", "2a", 0.3085, 0, 0.0151], ["Ti", "2a", 0.3785, 0, 0.3369], ["Ti", "2a", 0.4211, 0, 0.6752], ["Ti", "2a", 0.667, 0, 0.8641], ["Ti", "2a", 0.722, 0, 0.2099], ["Ti", "2a", 0.7895, 0, 0.542], ["O", "2a", 0.1873, 0, 0.8837], ["O", "2a", 0.3875, 0, 0.8642], ["O", "2a", 0.4216, 0, 0.1554], ["O", "2a", 0.4787, 0, 0.4783], ["O", "2a", 0.5533, 0, 0.7723], ["O", "2a", 0.6242, 0, 0.0649], ["O", "2a", 0.6819, 0, 0.3907], ["O", "2a", 0.7164, 0, 0.6852], ["O", "2a", 0.7918, 0, 0.0083], ["O", "2a", 0.8513, 0, 0.3455], ["O", "2a", 0.9155, 0, 0.6645], ["N", "2a", 0.2546, 0, 0.197], ["N", "2a", 0.312, 0, 0.5362]], "relaxed_in": "r²SCAN", "before_relaxation": {"source": "a calculated one from the Alexandria database", "space_group": "Cm", "cell": {"a": 15.377, "b": 3.951, "c": 9.203, "beta": 98.45}, "sites": [["Ba", "2a", 0, 0, 0], ["Ba", "2a", 0.0985, 0, 0.5396], ["Ti", "2a", 0.3085, 0, 0.0165], ["Ti", "2a", 0.3795, 0, 0.3372], ["Ti", "2a", 0.4211, 0, 0.6756], ["Ti", "2a", 0.6676, 0, 0.8632], ["Ti", "2a", 0.7228, 0, 0.2092], ["Ti", "2a", 0.7907, 0, 0.5412], ["O", "2a", 0.1878, 0, 0.8831], ["O", "2a", 0.3885, 0, 0.8633], ["O", "2a", 0.422, 0, 0.155], ["O", "2a", 0.4796, 0, 0.476], ["O", "2a", 0.5543, 0, 0.7711], ["O", "2a", 0.6251, 0, 0.0648], ["O", "2a", 0.6827, 0, 0.3898], ["O", "2a", 0.7177, 0, 0.6845], ["O", "2a", 0.7927, 0, 0.0079], ["O", "2a", 0.8519, 0, 0.3449], ["O", "2a", 0.9164, 0, 0.6634], ["N", "2a", 0.2551, 0, 0.1961], ["N", "2a", 0.3129, 0, 0.5356]]}}, "values": {"formation_energy_eV_per_atom": -3.097, "energy_above_hull_meV_per_atom": 16, "cohesive_energy_eV_per_atom": 6.57, "band_gap_eV": 2.24, "gap_is_direct": false, "least_direct_gap_eV": 2.25, "density_g_per_cm3": 4.73, "volume_Å3_per_atom": 12.8, "magnetic_order": "none", "dimensions_of_bonding": 3, "is_polar": true, "nearest_neighbours_Å": {"Ti–O": 1.81, "Ti–N": 1.93, "Ba–O": 2.67}, "neighbours": {"Ba1": "11 O at 2.73 to 3.18 Å", "Ba2": "10 O at 2.67 to 3.23 Å and 1 N at 3.27 Å", "Ti1 and Ti3": "1 N at 1.93 to 1.96 Å and 5 O at 1.87 to 2.11 Å", "Ti2": "4 O (1 at 1.85, 1 at 1.87 and 2 at 2.01 Å) and 2 N at 2.11 and 2.21 Å [TiO₄N₂ octahedron, angles 81 to 105°]", "Ti4": "6 O at 1.81 to 2.14 Å [TiO₆ octahedron, uneven bonds, angles 80 to 100°]", "Ti5": "4 O (2 at 1.84, 1 at 2.16 and 1 at 2.25 Å) and 2 N at 2.03 Å [TiO₄N₂ octahedron, uneven bonds, angles 79 to 108°]", "Ti6": "4 O at 1.84 to 2.14 Å and 2 N at 1.99 Å [TiO₄N₂ octahedron, uneven bonds, angles 81 to 103°]", "O1 and O11": "3 Ti at 1.96 to 2.07 Å and 2 Ba at 3.14 to 3.23 Å", "O2 and O8": "2 Ti at 1.84 to 1.96 Å (158 to 166° apart) and 2 Ba at 2.77 to 2.86 Å", "O3, O6 and O7": "2 Ti at 1.84 to 2.03 Å (101 to 108° apart) and 2 Ba at 2.73 to 2.80 Å", "O4": "2 Ti at 1.85 and 2.11 Å (101° apart) and 2 Ba at 2.67 Å", "O5": "2 Ti at 1.81 and 2.07 Å (178° apart) and 4 Ba (2 at 3.03 and 2 at 3.05 Å)", "O9": "4 Ti (2 at 1.98, 1 at 2.14 and 1 at 2.25 Å) and 1 Ba at 3.18 Å", "O10": "4 Ti (2 at 2.01, 1 at 2.14 and 1 at 2.16 Å)", "N1": "4 Ti (1 at 1.96, 2 at 2.03 and 1 at 2.11 Å)", "N2": "4 Ti (1 at 1.93, 2 at 1.99 and 1 at 2.21 Å) and 1 Ba at 3.27 Å"}, "shortest_distances_of_other_pairs_Å": {"Ti–Ti": 2.93, "Ba–Ti": 3.52, "Ba–Ba": 3.92}, "lowest_mixture_of_other_formulas": [{"formula": "Ba4Ti13O30", "space_group": "Cmce", "share_of_atoms": 0.622, "formation_energy_eV_per_atom": -3.389, "structure_is_from": "the Materials Project"}, {"formula": "BaTiO3", "space_group": "R3m", "share_of_atoms": 0.212, "formation_energy_eV_per_atom": -3.408, "structure_is_from": "the Materials Project"}, {"formula": "Ti8N9", "space_group": "P-1", "share_of_atoms": 0.152, "formation_energy_eV_per_atom": -1.872, "structure_is_from": "our own calculations"}, {"formula": "N2", "space_group": "Pa-3", "share_of_atoms": 0.015, "formation_energy_eV_per_atom": -0.016, "structure_is_from": "the Materials Project"}], "energy_above_that_mixture_meV_per_atom": 16}, "notes_on_the_results": {"notes": ["Through its 11 O, Ba1 shares faces with 3 Ba and 6 Ti, and corners with 2 Ba and 8 Ti. Through its 10 O and 1 N, Ba2 shares faces with 3 Ba and 6 Ti, and corners with 2 Ba and 8 Ti. Through its 4 to 6 O and 0 to 2 N, each Ti shares faces with 0 to 4 Ba, edges with 3 to 6 Ti, and corners with 1 to 5 Ba and 2 to 4 Ti (Ti–O/N–Ti 150 to 178°).", "Learned potentials relaxed some other structures of this formula and put them higher, and DFT didn't calculate them, so one may still be lower. Of those with another symmetry than this one, the nearest is in space group C2/m, and is estimated to lie about 10 meV per atom higher.", "No moments survive from a start with parallel spins.", "The band gap is indirect, from a point near k = (0.98, 0.35, −0.44) to Γ. The least direct gap lies at Γ. Here k is in the reciprocal axes of the conventional cell."]}, "run_times": {"relaxation_and_ground_state": ["The learned potential PET-MAD, first guess at the structure, which DFT may not use (21 atoms): 18 s on 4 vCPUs (AMD EPYC).", "r²SCAN single point (21 atoms, 36 k-points, spin-polarised): 27 s on 4 vCPUs (AMD EPYC).", "r²SCAN single point (21 atoms, 144 k-points): 17 s on 16 vCPUs (AMD EPYC).", "r²SCAN relaxation (21 atoms, 36 k-points, 8 steps): 20 s on 16 vCPUs (AMD EPYC).", "r²SCAN single point with band energies (21 atoms, 36 k-points, bands at 99 k-points): 24 s on 16 vCPUs (AMD EPYC).", "r²SCAN single point with band energies, 2 runs (21 atoms, 36 k-points): 21 s (bands at 15 k-points) and 24 s (bands at 20 k-points) on 4 vCPUs (AMD EPYC).", "Together these used 22 vCPU-minutes."]}}